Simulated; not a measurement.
{"step": "Mo(PhEt)* → Mo* + PhEt*", "abbreviations": {"PhEt": "ethylbenzene, C8H10"}, "face": "Mo(321)", "about": "Part of a network of reactions for the thermal atomic layer deposition of Mo on itself. The slab was cut from the crystal at rev-vdW-DF2's lattice (a = 3.149 Å), and is 8.2 Å thick, with its lowest 45% of atoms held. It has narrow (110) terraces, between close-packed steps. In rev-vdW-DF2's tests of this slab with Cl, CO and an adatom, a finer k-mesh than the energies' moved an energy of adsorption by up to 0.02 eV (0.9%), a wider cell (where the site was the same) by 0.010 eV (0.5%), and more held layers by 0.007 eV (0.4%), where the percentages are of those energies' mean size.", "method": "Plane-wave PAW DFT in our DFT code. rev-vdW-DF2 made the structures and vibrations, from starts that learned potentials proposed, and r²SCAN+rVV10, optB88-vdW and RPBE are single points on those structures. optB88-vdW is close kin to rev-vdW-DF2, so their agreement shows little, and RPBE has no dispersion, so it binds large fragments too weakly. A star marks what is adsorbed. Each fragment is alone in its cell on a clean face, where a film that grows is crowded and rough. Energies are electronic, with no zero-point energy unless they say so. The slab is Mo66, with its lowest 30 atoms held, in a cell of 1.11 nm² by 27.5 Å, with a dipole correction. Its k-mesh is 2×2 shifted for structures and 3×3 for energies, which are extrapolated from a Gaussian smearing of 0.2 eV. Each energy had a search for lower electronic states. rev-vdW-DF2's also tested for a magnet, and the other methods have spin only where it found one. Wavenumbers are with the slab held still, so by the reduced mass the stretch of a bond to one of its atoms is too low, by up to about half where that atom is much the lighter. Reactants and products are each at their lowest found, and apart, from runs that aren't among those timed here. Atoms count as bonded within 1.22 times the sum of their covalent radii plus 0.1 Å, and hollows of different stacking aren't told apart.", "search": "The learned potential PET-MAD began 32 scans, and refined the lowest, which it also tried at 24 other places. Another learned potential climbed from 32 copies of the lowest tops. DFT tried 4 of the lowest paths, and a lower one may exist. Moves between sites and conformers are taken to be faster than the step. One calculator jumped between all these structures, which is the likely cause of any warning on its trajectory's energy.", "known_errors": ["Against 15 barriers of small molecules on Ru, Rh, Ir and NiAl, derived from measurements (three are those of functionals that match molecular beams, one of them RPBE), the mean absolute error was 0.41 eV (46% of the mean size) in rev-vdW-DF2, 0.50 (55%) in r²SCAN+rVV10, 0.35 (39%) in optB88-vdW and 0.16 (18%) in RPBE. On average rev-vdW-DF2 put the 7 from the gas 0.56 eV (77%) too low, the 5 splittings on the surface 0.29 eV (31%) too low and the 3 recombinations 0.28 eV (22%) too high. In rev-vdW-DF2, 29 differences between them of over 0.2 eV (0.87 on average) were 58% off, and 86% had the right sign. So rev-vdW-DF2 missed our pass mark (0.2 eV and 25%, with differences under 50% off and 85% right in sign). RPBE met it. Trends between faces are barely tested. No measured case had a halogen, a precursor or a large ligand, or was on Mo or a silicide.", "In all 26 whole reactions that were checked against tabulated enthalpies (of metal halides, carbonyls and RuO₄), all four methods put the way from the gaseous precursor to the film too far uphill, by a mean 1.6 to 1.9 eV a molecule (47% to 57% of the mean size). Their spread doesn't show this error, and how it's shared among the steps is unknown.", "A random 162 steps were searched again on PET-MAD alone, about three times as hard and from another seed. In rev-vdW-DF2 its top was over 0.1 eV lower (about 14% of a typical barrier) in 24, and that much higher in 11. Only 10 of the lower ones were converged saddles that lead to the products, and those were at most 0.5 eV lower.", "As a test of the program alone, VASP made r²SCAN+rVV10 single points on the same structures for 1099 steps of smaller fragments without spin. Its barriers differed from our DFT code's by a mean 0.004 eV (0.6% of their mean size), and by at most 0.03."], "outcome": "The top is a saddle that was converged on DFT's forces, with a negative curvature along its mode. DFT relaxations from its two sides gave the structures before and after it. Those could stop at 0.05 eV/Å, so either may be a shelf and no true minimum.", "top_above_the_reactants_eV": {"r²SCAN+rVV10": 0.93, "optB88-vdW": 0.81, "RPBE": 0.78}, "reaction_energy_eV": {"rev-vdW-DF2": 0.16, "r²SCAN+rVV10": 0.19, "optB88-vdW": 0.13, "RPBE": -0.03, "range": "0.22 eV, 173% of their mean size (0.06 eV without RPBE)", "signs": "too near zero to tell"}, "rates": {"about": "By transition-state theory, at kT/h over the highest in free energy of the top and the two sides, with no tunnelling, diffusion or count of equivalent paths. Where two fragments meet, a constant is per site, and is to be multiplied by both coverages. The adsorbate's atoms vibrate harmonically on a rigid slab, with imaginary modes and those under 50 cm⁻¹ raised to that, which understates the entropy of what is loosely bound.", "°C": [200, 300, 400], "forward": {"rev-vdW-DF2_zero_point_change_to_the_top_eV": 0.01, "rev-vdW-DF2_prefactor_over_the_top_at_300_°C_per_s": "1.9e+13", "log10_rate_constant_per_s": {"rev-vdW-DF2": [3.9, 5.6, 6.7], "r²SCAN+rVV10": [3.2, 5.0, 6.3], "optB88-vdW": [4.5, 6.1, 7.2], "RPBE": [4.8, 6.3, 7.4], "range": [1.6, 1.3, 1.1], "range_without_RPBE": [1.3, 1.1, 0.9]}}, "backward": {"rev-vdW-DF2_zero_point_change_to_the_top_eV": -0.02, "rev-vdW-DF2_prefactor_over_the_top_at_300_°C_per_s": "5.2e+12", "log10_rate_constant_per_s": {"rev-vdW-DF2": [5.3, 6.6, 7.6], "r²SCAN+rVV10": [5.0, 6.4, 7.3], "optB88-vdW": [5.6, 6.9, 7.8], "RPBE": [4.2, 5.7, 6.7], "range": [1.4, 1.2, 1.1], "range_without_RPBE": [0.6, 0.5, 0.5]}}}, "in_rev-vdW-DF2": {"apart": {"Mo(PhEt)*": "Mo to 6 Mo; C to 1 Mo (×3); H to 1 Mo; C to 2 Mo (×4)", "Mo*": "Mo to 6 Mo", "PhEt*": "C to 1 Mo (×3); H to 1 Mo; C to 2 Mo (×4)"}, "along_the_path": {"before": {"eV_against_the_top_on_the_structures_mesh": -0.35, "parting_Mo1–C9_Å": 2.42, "bonded": "Mo to 6 Mo; C to 1 Mo (×4); C to 2 Mo (×2)"}, "top": {"eV_against_the_top_on_the_structures_mesh": 0.0, "parting_Mo1–C9_Å": 3.17, "bonded": "Mo to 6 Mo; C to 1 Mo (×3); C to 2 Mo (×3)"}, "after": {"eV_against_the_top_on_the_structures_mesh": -0.05, "parting_Mo1–C9_Å": 3.42, "bonded": "Mo to 6 Mo; C to 2 Mo (×4); C to 1 Mo (×2)"}}, "at_the_top": {"bonds_to_the_slab_Å": {"Mo1–Mo(s)": [2.4, 2.5, 2.79, 2.8, 2.99, 3.13], "C9–Mo(s)": [2.62], "C10–Mo(s)": [2.29], "C12–Mo(s)": [2.36, 2.57], "C14–Mo(s)": [2.21], "C16–Mo(s)": [2.38, 2.42], "C18–Mo(s)": [2.5, 2.55]}, "own_bonds_Å": {"C2–C6": 1.54, "C6–C9": 1.51, "C9–C10": 1.45, "C10–C12": 1.48, "C12–C14": 1.44, "C14–C16": 1.44, "C9–C18": 1.45, "C16–C18": 1.49}, "bader_charge_e": -1.11, "bader_charges_e": {"Mo1": -0.02, "C2": 0.03, "C6": 0.02, "C9": -0.12, "C10": -0.2, "C12": -0.24, "C14": -0.17, "C16": -0.27, "C18": -0.23}, "work_function_eV": {"clean": 4.45, "with_it": 3.63}, "d_band_centre_of_the_bonded_atoms_when_clean_eV": -0.19, "largest_move_of_a_slab_atom_Å": 0.19, "wavenumbers_cm-1": "56i 40 73 76 100 139 141 147 201 211 283 307 338 376 417 472 502 530 602 679 709 715 777 790 803 855 886 916 937 968 1019 1031 1046 1083 1122 1225 1252 1271 1282 1319 1330 1351 1368 1373 1406 1438 1446 2676 2795 2863 2945 2976 3011 3012 3013 3021 3077", "structure_Å": "Mo1 0.00 0.00 0.74; C2 2.32 -0.85 4.11; H3 3.17 -1.53 4.16; H4 2.60 0.10 4.58; H5 1.49 -1.29 4.68; C6 1.90 -0.62 2.65; H7 1.59 -1.59 2.19; H8 0.99 0.04 2.71; C9 2.97 0.05 1.83; C10 4.21 -0.70 1.68; H11 4.20 -1.74 2.02; C12 5.48 0.03 1.84; H13 6.36 -0.57 2.18; C14 5.47 1.42 2.21; H15 6.37 1.89 2.61; C16 4.27 2.20 1.99; H17 4.26 3.21 2.45; C18 2.98 1.50 1.83; H19 2.12 1.95 2.33; Mo(s) 1.35 -1.55 -1.44; Mo(s) -0.70 0.35 -1.54; Mo(s) 0.30 2.76 -0.71; Mo(s) 2.31 0.88 -0.56; Mo(s) 7.29 -0.42 0.06; Mo(s) -0.67 -2.31 0.03; Mo(s) 4.28 -0.98 -0.59; Mo(s) 5.39 1.52 0.00; Mo(s) 3.24 3.26 0.08"}}, "notes_on_the_results": {"doubts": ["Mo(PhEt)* has a ring that lies on the slab, and holds its Mo by only one carbon, so it's well on the way to splitting."]}, "run_times": ["a search for a fragment's poses with the learned potential PET-MAD (85 atoms): 613 s on 16 vCPUs (AMD EPYC).", "a search for a step's saddles with the learned potential PET-MAD (85 atoms): 1,276 s on 16 vCPUs (Intel Xeon).", "rev-vdW-DF2 search for a saddle and its ends in our DFT code, with the learned potential PET-MAD choosing the steps, 3 runs (85 atoms): 428 to 6,740 s each on 16 vCPUs (AMD EPYC, Intel Xeon).", "rev-vdW-DF2 relaxation of a slab in our DFT code (66 atoms): 29 s on 16 vCPUs (AMD EPYC).", "rev-vdW-DF2 single point on a slab in our DFT code, with a search for lower electronic states, 3 runs (66 to 85 atoms): 27 to 514 s each on 16 vCPUs (AMD EPYC, Intel Xeon).", "r²SCAN+rVV10 single point on a slab in our DFT code, with a search for lower electronic states, 2 runs (66 to 85 atoms): 185 to 200 s each on 16 vCPUs (AMD EPYC).", "optB88-vdW single point on a slab in our DFT code, with a search for lower electronic states, 2 runs (66 to 85 atoms): 40 to 70 s each on 16 vCPUs (AMD EPYC).", "RPBE single point on a slab in our DFT code, with a search for lower electronic states, 2 runs (66 to 85 atoms): 35 to 55 s each on 16 vCPUs (AMD EPYC).", "searches for saddles and their ends with a learned potential, and not DFT (85 atoms): 50 s on one shared H100.", "rev-vdW-DF2 force constants of an adsorbate by finite differences in our DFT code, 4 runs (85 atoms): 556 to 1,120 s each on 16 vCPUs (AMD EPYC, Intel Xeon)."]}